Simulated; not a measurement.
{"formula": "Mg2FeB6", "space_group": "Pbam", "property": "altermagnetism and spin splitting", "method": {"name": "r²SCAN", "program": "dft", "known_error": "Its classing of a given order agreed with a second analysis for all 137 antiferromagnets in our tests, so it is as sure as the calculated order and structure."}, "notes": ["The remaining notes are on the crystal's structure and ground state.", "r²SCAN puts the magnetic metals Cr, Fe and Co too low in energy beside many of their compounds, so one that has been made can seem unstable, most of all where that element is among its competing phases.", "r²SCAN can give a metal moments that are too large, or that the real one lacks, and can choose the wrong order."], "values": {"is_altermagnet": false, "largest_spin_moment_within_a_sphere_μB": 0.73}, "structure": {"cell": {"a": 8.781, "b": 10.976, "c": 3.267}, "sites": [["Mg", "4g", 0.0572, 0.1325, 0], ["Mg", "4g", 0.1719, 0.4142, 0], ["Fe", "4g", 0.1422, 0.6806, 0], ["B", "4h", 0.0174, 0.2891, 0.5], ["B", "4h", 0.0556, 0.5658, 0.5], ["B", "4h", 0.0956, 0.9739, 0.5], ["B", "4h", 0.1314, 0.8172, 0.5], ["B", "4h", 0.2048, 0.238, 0.5], ["B", "4h", 0.2469, 0.081, 0.5]], "relaxed_in": "r²SCAN", "starting_structure": "a calculated one from the Open Quantum Materials Database"}, "ground_state": {"method": "r²SCAN", "program": "dft", "energy_above_hull_meV_per_atom": 1, "magnetic_order": "antiferromagnetic"}, "notes_on_the_results": {"notes": ["In the calculated order, spins are parallel out to 3.27 Å, and opposed in all of the Fe–Fe pairs at 4.65 Å and in all at 4.69 Å. The real crystal's pattern can be another.", "It isn't an altermagnet, since an inversion takes one spin's atoms to the other's, which makes the two spins' bands the same at every k-point. None of the orders that were searched is one."]}}